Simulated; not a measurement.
{"formula": "Ca3ScTa3N8", "space_group": "R-3m", "property": "infrared spectrum", "method": {"name": "r²SCAN, from the harmonic vibrations at Γ and the Born charges", "program": "dft", "known_error": "In our tests of r²SCAN on 200 measured infrared and Raman lines of 41 crystals, half of the frequencies were within 1.6% and nine in ten within 7%, soft ones worst, but no intensity was compared with a measurement."}, "notes": ["By symmetry, the optical modes are 3A1g + 4Eg, seen in Raman spectra alone; 7A2u + 10Eu, seen in infrared spectra alone; and 3A1u + A2g, seen in neither.", "Only a few kinds of bond are examined in naming a mode's motion, so it may also stretch others.", "The lines are at their harmonic, transverse frequencies, and a negative one is imaginary. Stability away from Γ wasn't calculated. Intensities are areas, averaged over directions and for a mole of the formula as it's written. A relative one has the largest as 100, and is null where symmetry forbids the line. Brackets give the direction of the field that is absorbed. Only the main shares of the kinetic energy are given.", "The values leave out spin–orbit coupling."], "caution": "Some of these results are doubtful; see the notes after them.", "values": {"infrared_active_lines": 17, "strongest_line_cm-1": null}, "structure": {"cell": {"a": 6.303, "c": 16.726}, "sites": [["Ca", "9d", 0.5, 0, 0.5], ["Sc", "3a", 0, 0, 0], ["Ta", "9e", 0.5, 0, 0], ["N", "6c", 0, 0, 0.2623], ["N", "18h", 0.1609, 0.8391, 0.6007]], "relaxed_in": "r²SCAN", "starting_structure": "a calculated one from the Alexandria database"}, "ground_state": {"method": "r²SCAN", "program": "dft", "energy_above_hull_meV_per_atom": 83, "magnetic_order": "none"}, "notes_on_the_results": {"notes": ["In r²SCAN the least direct gap is only 0.12 eV, under our limit of 0.3 eV, below which the response to a field may not be converged. So the spectrum's numbers are only as calculated, and the instability is unsure too. None but the number of lines counts as a value.", "The mode at 137i cm⁻¹ would give the strongest line if its frequency were real.", "The Born charges, as means over directions and each element's atoms, are 2.92 for Ca, 3.23 for Sc, 7.05 for Ta and −4.14 for N. A line's dipole needn't follow from the mean Born charges, since their principal values run from 2.20 to 4.05 for Ca, from 1.39 to 4.14 for Sc, from 3.32 to 9.30 for Ta and from −5.90 to −2.38 for N.", "An imaginary frequency means that in r²SCAN the crystal would distort along that vibration. Moving the atoms along the vibration at 137i cm⁻¹ would lower the space group to Cm or C2, or further, depending on how its components are combined.", "The remaining notes are on the crystal's structure and ground state.", "In r²SCAN, a gap as narrow as this crystal's is often half the real one, or less."]}, "run_times": {"this_property": ["r²SCAN DFPT Γ-point phonons, permittivity and Born charges with their ground state (15 atoms, 6×6×6 k-mesh, further k-points of its own for the field's response): 2.3 min on 16 vCPUs (Intel Xeon)."]}}